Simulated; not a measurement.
{"property": "binding energies and charge levels of a defect pair", "host": "SiGe, ordered as zinc blende (the real alloy is random)", "formula": "SiGe", "space_group": "F-43m", "defect": "an interstitial F next to an interstitial O", "symbol": "F_i–O_i", "method": "The defects' values and the gaps are calculated by DFT, and not measured. The main ones are the hybrid HSE06's, with r²SCAN's beside them where those were obtained. The program is the DFT code, a plane-wave PAW code, at 420 eV, with one mean-value k-point in each supercell. In every functional the cell is held at r²SCAN's lattice, and the host's sites and the distances between them are r²SCAN's. At each charge r²SCAN relaxed many starts in the small cell (sites, bonds made or broken, spins and random moves), and the best of those in the main cell. HSE06 then relaxed the best few at the charges that might be stable, with further starts where a carrier might settle on one atom. In the main cell the lowest states' energies add r²SCAN's change from that k-point to a 2×2×2 mesh. Charged cells have Kumagai and Oba's correction (Phys. Rev. B 89, 195205), by our own code, with the static permittivity. Band edges are the perfect crystal's in the same functional, a hybrid's from a coarse mesh plus r²SCAN's change to a fine one, and they aren't shifted to the measured gap. As a check of the size, r²SCAN's lowest structures were relaxed again in the large cell. There is no spin–orbit coupling, dispersion term or vibrational energy. Each run's spin is collinear and fixed. Open shells with no net spin were tried only on dangling bonds in a covalent crystal, or where some moments had turned over by themselves. Holes on separate anions were mostly tried only with parallel spins, so their net spin is undecided.", "known_error": "Against 60 measured levels of pairs, most of them in Si and none a deep one in an oxide, this method's HSE06 missed by 0.09 eV on average and by at most 0.42, so close levels or spins may be in the wrong order, and 14 of the 60 came out metastable or at or beyond a band's edge. Against 18 measured binding energies HSE06 missed by 0.21 eV on average and by at most 0.74, nearly always binding too strongly. Other functionals' values weren't checked against measurements. Levels in wide-gap oxides and nitrides are probably less sure, since they move with the share of exact exchange. The large cell moved about 95% of r²SCAN's levels and bindings by 0.09 eV or less, though it tends to move a layered host's further. Searching 61 defects again, with three times the random moves, found a lower state in HSE06 for 5 of them, by 0.2 to 0.5 eV, and at 7 of 183 stable charges.", "definitions": "The two parts are nearest neighbours of their kinds of site, and an interstitial lies beside its partner or on an atom beside it. A binding energy is the separate parts' energy less the pair's, so it's positive where they attract. At a fixed charge the parts share it in the cheapest way that their counted states allow, which may leave a hole (h⁺) or an electron (e⁻) to the crystal. At a given Fermi level each has its own stable charge, and electrons come and go at that level. A neutral defect is the lowest of its neutral state and its charged ones with their carriers given to the crystal, at the band's edge or self-trapped. Each charge has the lowest sites, shape and spin that were found for it, so a level may join states on unlike sites. Levels are thermodynamic. Stable charges, structures and unlabelled values are HSE06's. A level at or just beyond an edge is of a localised state, and may lie inside the real gap, above all where HSE06's is too narrow. Another functional's values are for the same charges, from its own valence band, and may lie outside its own gap. They're left out where no such state was obtained in it, or its lowest isn't counted. A state isn't counted if a carrier has over 30% of its weight spread on the far half of the atoms, so shallow, hydrogen-like levels are missing, and such a donor or acceptor shows as charged across the gap. Nor is one in which the host breaks down at an extreme charge, by joining its anions with more holes than the parts bring or by further atoms leaving their sites, though most that have a milder charge's shape do count, as do most pairs with v_O at +2. Such states weren't searched in full. A state's energy is its cell's less the perfect cell's, with its electrons exchanged at the valence band's top and no reservoir for its atoms. Its nearest atoms are in Å from its middle. An atom's moment is the spin in its share of the cell, which can be a neighbour's dangling bond's. A small v is a vacancy.", "notes_with_values_in_HSE06_unless_they_name_another_method": ["Some of these results are doubtful; see the notes after them."], "band_gap_eV": {"HSE06": 1.1, "r2SCAN": 0.77}, "binding_energies": {"at_fixed_charge": [{"reaction": "F_i(+1) + O_i(0) → F_i–O_i(+1)", "binding_eV": {"HSE06": 0.71, "r2SCAN": 0.74, "r2SCAN_in_the_large_cell": 0.71}}, {"reaction": "F_i(-1) + O_i(0) → F_i–O_i(-1)", "binding_eV": {"HSE06": 0.6, "r2SCAN": 0.61, "r2SCAN_in_the_large_cell": 0.61}}], "by_fermi_level_in_HSE06": [{"fermi_level": "the valence band's top", "reaction": "F_i(+1) + O_i(0) → F_i–O_i(+1)", "binding_eV": {"HSE06": 0.71}}, {"fermi_level": "mid-gap", "reaction": "F_i(-1) + O_i(0) → F_i–O_i(-1)", "binding_eV": {"HSE06": 0.6}}, {"fermi_level": "the conduction band's bottom", "reaction": "F_i(-1) + O_i(0) → F_i–O_i(-1)", "binding_eV": {"HSE06": 0.6}}], "between_neutral_defects_in_HSE06": {"binding_eV": {"HSE06": 0.8}, "with_their_carriers_in_the_crystal": ["F_i(-1)"]}}, "stable_charges_in_HSE06": [1, -1], "charge_transition_levels": [{"transition": "(+1/-1)", "above_valence_band_eV": {"HSE06": 0.43, "r2SCAN": 0.2, "r2SCAN_in_the_large_cell": 0.2}, "below_conduction_band_in_HSE06_eV": 0.67}], "levels_of_metastable_charges_between": [{"transition": "(+1/0)", "above_valence_band_eV": {"HSE06": 0.66, "r2SCAN": 0.37}, "below_conduction_band_in_HSE06_eV": 0.43}, {"transition": "(0/-1)", "above_valence_band_eV": {"HSE06": 0.2, "r2SCAN": 0.03}, "below_conduction_band_in_HSE06_eV": 0.9}], "parts_alone": {"F_i": {"stable_charges_in_HSE06": [1, -1], "charge_transition_levels": [{"transition": "(+1/-1)", "above_valence_band_eV": {"HSE06": 0.37, "r2SCAN": 0.14, "r2SCAN_in_the_large_cell": 0.15}, "below_conduction_band_in_HSE06_eV": 0.72}], "levels_of_metastable_charges_between": [{"transition": "(+1/0)", "above_valence_band_eV": {"HSE06": 0.83}, "below_conduction_band_in_HSE06_eV": 0.26}]}, "O_i": {"stable_charges_in_HSE06": [0], "charge_transition_levels": []}}, "states": [{"method": "HSE06, with r²SCAN's change to the finer mesh in its energy", "charge": 1, "stable_for_fermi_levels_eV": [0.0, 0.43], "net_spin_μB": 0, "structure": "One F lies between the sites, with 1 Si at 1.66 Å and 1 Ge at 2.11 Å. One O lies between the sites, with 1 Si at 1.60 Å and 1 Ge at 1.82 Å. Those two atoms are 2.44 Å apart. Of the host's other atoms, these have drawn apart: Si–Ge from 2.40 to 3.37 Å.", "energy_eV": {"HSE06": -1374.51}, "of_which_Kumagai_Oba_correction_eV": 0.128, "nearest_atoms": ["F 0.75 0.75 0.61", "O -0.75 -0.75 -0.61", "Si -0.41 -0.42 0.92", "Ge -1.95 -1.96 -1.25", "Ge 1.40 1.39 -1.28", "Si 2.60 2.58 0.40", "Ge -1.91 1.03 2.00", "Ge 1.04 -1.93 1.99", "Si -3.26 -0.40 -2.45", "Si -0.39 -3.28 -2.45", "Ge 1.02 3.78 1.80", "Ge 3.79 1.00 1.80", "Si -0.37 2.40 3.22", "Si 2.41 -0.39 3.22"], "next_state_found": {"method": "HSE06", "higher_by_eV": {"HSE06": 0.42}, "net_spin_μB": 0, "structure": "One O lies between the sites, with 1 Si at 1.64 Å and 1 Ge at 1.76 Å. One F lies between the sites, with 1 Si at 1.73 Å and 1 Ge at 1.93 Å. Those two atoms are 2.44 Å apart. Of the host's other atoms, these have drawn apart: Si–Ge from 2.40 to 3.44 Å."}}, {"method": "HSE06, with r²SCAN's change to the finer mesh in its energy", "charge": 0, "stable_for_fermi_levels_eV": null, "net_spin_μB": 1, "structure": "One F lies between the sites, with 1 Si at 1.68 Å. One O lies between the sites, with 1 Si at 1.62 Å and 1 Ge at 1.84 Å. Those two atoms are 2.46 Å apart. Its largest moments, in μB, are 0.38 on Ge.", "energy_eV": {"HSE06": -1373.849}, "of_which_Kumagai_Oba_correction_eV": 0}, {"method": "HSE06, with r²SCAN's change to the finer mesh in its energy", "charge": -1, "stable_for_fermi_levels_eV": [0.43, 1.1], "net_spin_μB": 0, "structure": "One F lies between the sites, with 1 Si at 1.77 Å. One O lies between the sites, with 1 Si at 1.63 Å and 1 Ge at 1.80 Å. Those two atoms are 2.42 Å apart.", "energy_eV": {"HSE06": -1373.651}, "of_which_Kumagai_Oba_correction_eV": 0.057, "nearest_atoms": ["F -0.37 -0.38 1.09", "O 0.37 0.38 -1.09", "Si 0.79 0.79 0.43", "Ge -0.85 -0.85 -1.60", "Si -1.99 -1.99 0.16", "Ge 2.24 2.23 -1.02", "Si 0.86 -1.95 2.94", "Si -1.95 0.86 2.95", "Ge 2.34 -0.56 1.64", "Ge -0.56 2.33 1.64", "Si -2.10 0.79 -2.75", "Ge -0.55 -3.34 1.56", "Ge -3.33 -0.56 1.56", "Si 0.79 -2.10 -2.75", "Ge -0.56 -0.56 4.31"], "next_state_found": {"method": "HSE06, with r²SCAN's change to the finer mesh in its energy", "higher_by_eV": {"HSE06": 0.07}, "net_spin_μB": 0, "structure": "One O lies between the sites, with 1 Si at 1.61 Å and 1 Ge at 1.80 Å. One F lies between the sites, with 1 Si at 1.80 Å. Those two atoms are 2.64 Å apart. Of the host's other atoms, these have drawn apart: Ge–Si from 2.40 to 3.20 Å."}}], "search": {"charges_tried": [-3, -2, -1, 0, 1, 2, 3], "r2SCAN_relaxations_in_the_small_cell": 477, "r2SCAN_relaxations_in_the_main_cell": 45, "HSE06_relaxations": 8}, "host_crystal": {"lattice": "relaxed in r²SCAN", "primitive_cell_Å": ["2.7725 -2.7725 0.0000", "-2.7725 0.0000 -2.7724", "2.7725 2.7725 0.0000"], "atoms_Å": ["Ge 2.7725 2.7725 0.0000", "Si 1.3863 -1.3863 -1.3862"], "static_permittivity_in_r2SCAN_xx_yy_zz": [13.0, 13.0, 13.0], "supercells": {"small": {"atoms": 64, "nearest_image_Å": 11.1}, "main": {"atoms": 216, "nearest_image_Å": 16.6, "matrix": [[3, 6, 3], [3, 0, 3], [3, 0, -3]], "k_point": [0.23, -0.23, -0.25]}, "large": {"atoms": 512, "nearest_image_Å": 22.2}}}, "notes_on_the_results": {"notes_with_values_in_HSE06_unless_they_name_another_method": ["F_i(+1) is metastable: in r²SCAN the same atoms are 0.20 eV lower as another defect, which isn't counted and wasn't itself searched. There: One Si lies 0.56 Å from a 4-fold site of Ge, with 1 F at 1.76 Å, 2 Si at 2.33 Å and 1 Ge at 2.37 Å. One F lies between the sites, with 2 Si at 1.75 to 1.76 Å. One Ge lies on a 4-fold site of Si, with 1 Si at 2.37 Å and 3 Ge at 2.43 to 2.45 Å.", "In r²SCAN, at some Fermi levels, the atoms of F_i are lower as another defect of charge +1, which isn't counted. There: One Si lies 0.56 Å from a 4-fold site of Ge, with 1 F at 1.76 Å, 2 Si at 2.33 Å and 1 Ge at 2.37 Å. One F lies between the sites, with 2 Si at 1.75 to 1.76 Å. One Ge lies on a 4-fold site of Si, with 1 Si at 2.37 Å and 3 Ge at 2.43 to 2.45 Å."]}, "run_times": ["search of many r²SCAN relaxations, four at a time, in the small cell, 12 runs (65 to 66 atoms): 1,185 to 2,474 s each on 16 vCPUs (AMD EPYC).", "r²SCAN relaxation, in the main cell, 46 runs: 5 to 15 s each on one H100.", "HSE06 band edges, in the primitive cell (2 atoms): 12 s on 32 vCPUs (AMD EPYC).", "r²SCAN band edges, in the primitive cell, 2 runs (2 atoms): 7 to 19 s each on 32 vCPUs (AMD EPYC).", "HSE06 relaxation, in the main cell, 9 runs: 10 to 31 s each on one H100.", "r²SCAN single point, in the main cell on 2×2×2 k-points, 19 runs: 7 to 15 s each on one H100.", "r²SCAN single point, in the main cell, 6 runs: 4 to 6 s each on one H100.", "r²SCAN relaxation, in the large cell, 3 runs: 13 to 17 s each on one H100."]}